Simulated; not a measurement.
{"conductor": "Al (fcc)", "grain_boundary": "asymmetric 21.8° boundary (1 -5 3)/(1 -17 5) (Σ21)", "series": ["Asymmetric high-angle grain boundaries in Al (fcc)", "The asymmetric 21.8° boundary (1 -5 3)/(1 -17 5) (Σ21) in cubic conductors"], "method_of_the_energies": "Plane-wave PAW DFT in our DFT code, at 0 K, without vibrations or spin–orbit coupling. The periodic cell has 135 atoms, and two boundaries about 15 Å apart, which an inversion makes alike. r²SCAN relaxed its atoms (to 0.015 eV/Å, on a coarser mesh, and without the program's test for saddles) and its third vector. The energies are single points on a mesh of 348 k-points in the whole zone, in 3 layers along the normal, with a Gaussian smearing of 0.15 eV extrapolated to none, and with the search for lower electronic states on. Those in PBEsol and RPBE are on r²SCAN's structures, scaled evenly to each method's own bulk volume. The plane waves fade out smoothly around 450 eV in r²SCAN, 450 eV in PBEsol and 450 eV in RPBE. The boundary's energy is the excess over the perfect crystal, on the same k-points in the plane, so that much of their error cancels.", "method_of_the_resistance": "Landauer transmission at zero bias between two semi-infinite perfect crystals, from plane-wave PAW DFT in our DFT code, in r²SCAN, PBEsol and LAK (the meta-GGA of Lebeda, Aschebrock and Kümmel), all on one structure. The junction's potential comes from a slab of 202 atoms, with about 15 Å or more of each crystal, k-points that span 38 Å or more, a Gaussian smearing of 0.1 eV and no search for lower electronic states. Each crystal's potential comes from a bulk run of its own. The plane waves fade out smoothly around 300 eV in r²SCAN, 300 eV in PBEsol and 570 eV in LAK. The conductance per area, G, is averaged over the electrons' energies at 300 K, with the atoms at rest, and is summed over 72 inequivalent k-points in r²SCAN, on a fixed mesh of 14×10. With G₁ and G₂ the perfect crystals' ballistic conductances, the specific resistance is 1/G − (1/G₁ + 1/G₂)/2, a formula that takes the arriving electrons' directions to be randomised. 1 fΩ m² is 10⁻¹⁵ Ω m². The junction is one boundary of the periodic cell, cut midway to the next on each side, and not relaxed again. The program's second, refined self-consistent run was left out.", "structure_found_by": "Learned potentials only proposed the structures. 2 independent searches, and one more from their best, made 3,473 trials on the learned NEP89 and PET-MAD-XS, many with annealing, that varied the grains' slide and the boundary's number of atoms. The learned PET-MAD ranked the best. r²SCAN relaxed 5 candidates, and this is the lowest that ended soundly, as the relaxation's mesh ranked them. No larger repeat was tried, and the search kept the boundary to a layer about 10 Å thick.", "tests": "These tests began from our usual meshes, which have a single layer of k-points along the normal. We tested one randomly drawn high-angle boundary in each of nine conductors, in r²SCAN. Grains about 1.7 times as thick changed the energy by at most 3%. Outside MoSi2, they changed the resistance by 4% in Cu and by under 2% in the rest. In six, 18 Å of each crystal in place of 11, and a finer sum over k-points, each changed the resistance by under 1%. MoSi2's changed by 7% with a longer slab and by 2% with a finer sum. Searches twice as long, from other seeds, changed the energy by at most 1.9% for eight boundaries in elemental metals and eight in compounds, but two of their resistances by 5 and 9%. For one boundary each in CoAl, RhAl, IrAl, NiSi and NiSi2, 22 Å of each crystal in place of 15 changed the resistance by at most 0.4%, though a crystal's potential had strayed by up to 0.5 eV. On 15 ordered grain boundaries in 11 conductors, 25 Å of each crystal in the slab changed the resistance by at most 0.5%. As a second code, SIESTA with TBtrans repeated 21 of our smaller general boundaries and faults in PBEsol, on the same structures and by the same formula. Of those, 9 had guests, and all were drawn at random. Our DFT code's whole resistance differed from SIESTA's by a median 0.9%, and by at most 19%.", "lab_check": "This method missed its lab check. As a share of what measured polycrystals show for each boundary crossed, which is itself uncertain by up to twofold, the median resistance of three to five clean general boundaries was about 110% in Al, 30% in Cu and 30% in Ni. Against less certain measurements it was about 110% in Ag, 50% in Au and 90% in Mo. In Zn the search gave too few boundaries to compare. Earlier studies by this method missed too, as real boundaries in bulk metals resisted more than the calculated ones. These energies haven't been compared with measurements.", "geometry": {"chosen": "At random, from the boundaries with unlike planes on the two sides that fit a small periodic cell, are turned by over 15° and lie over 10° from a symmetric one, leaving out those near Σ3 to Σ11. It stands for a general boundary, but isn't a draw from a real film's.", "lower grain": {"plane": "(1 -5 3)", "along_x": "[-1 -2 -3]"}, "upper grain": {"plane": "(1 -17 5)", "along_x": "[-2 -1 -3]"}, "disorientation_deg": 21.8, "that_smallest_equivalent_rotation's_axis_from_the_boundary's_normal_deg": 47, "sigma": 21, "largest_strain_of_either_grain_in_the_plane_percent": 0.0, "r²SCAN_lattice_constants_A": [3.995, 3.995, 3.995]}, "energy_J_m2": {"r²SCAN": 0.57, "PBEsol": 0.48, "RPBE": 0.43}, "resistance": {"r²SCAN": {"specific_resistance_fOhm_m2": 0.324, "conductance_per_fOhm_m2": 0.9736, "perfect_crystal's_ballistic_conductance_per_fOhm_m2": {"lower grain": 1.41, "upper grain": 1.44}, "percent_of_channels_reflected": {"lower grain": 30.8, "upper grain": 32.3}, "percent_that_must_reflect_for_want_of_a_channel_at_the_same_wavevector_of_this_cell": {"lower grain": 4.0, "upper grain": 6.0}, "change_in_the_resistance_on_every_other_k_point_percent": 0.8}, "PBEsol": {"specific_resistance_fOhm_m2": 0.289, "conductance_per_fOhm_m2": 1.048, "perfect_crystal's_ballistic_conductance_per_fOhm_m2": {"lower grain": 1.49, "upper grain": 1.52}, "percent_of_channels_reflected": {"lower grain": 29.5, "upper grain": 31.1}, "percent_that_must_reflect_for_want_of_a_channel_at_the_same_wavevector_of_this_cell": {"lower grain": 4.0, "upper grain": 6.0}, "change_in_the_resistance_on_every_other_k_point_percent": 0.3}, "LAK": {"specific_resistance_fOhm_m2": 0.332, "conductance_per_fOhm_m2": 0.9532, "perfect_crystal's_ballistic_conductance_per_fOhm_m2": {"lower grain": 1.38, "upper grain": 1.41}, "percent_of_channels_reflected": {"lower grain": 30.9, "upper grain": 32.3}, "percent_that_must_reflect_for_want_of_a_channel_at_the_same_wavevector_of_this_cell": {"lower grain": 4.0, "upper grain": 6.0}, "change_in_the_resistance_on_every_other_k_point_percent": 1.5}}, "its_range_across_methods_as_percent_of_their_mean": 13.5, "resistivity_that_one_such_boundary_across_a_line_every_10_nm_would_add_uOhm_cm": {"r²SCAN": 3.24, "PBEsol": 2.89, "LAK": 3.32}, "resistance_over_that_of_a_wall_that_scatters_every_electron_at_random": {"r²SCAN": 0.46, "PBEsol": 0.43, "LAK": 0.46}, "copper_by_the_same_methods": {"of": "the same boundary", "specific_resistance_fOhm_m2": {"r²SCAN": 0.137, "PBEsol": 0.137, "LAK": 0.141}, "this_one's_over_that": {"r²SCAN": 2.4, "PBEsol": 2.1, "LAK": 2.4}}, "the_boundary": {"about": "In r²SCAN, against the perfect crystal with as many atoms. An atom is disturbed if its dozen or so nearest neighbours lie, as a root mean square, over 0.28 Å from their places on either side.", "repeat's_area_A2": 70.8, "excess_volume_A3_per_A2": 0.29, "disturbed_atoms_per_nm2": 26.8, "thickness_of_their_layer_A": 5.1, "change_in_pairs_within_3.41_A_per_nm2": {"Al–Al": -11.3}, "shortest_distances_A": {"Al–Al": {"here": 2.61, "in_the_bulk": 2.82}}, "roomiest_hole's_distance_to_its_atoms_A": {"here": 2.26, "in_the_bulk": 2.0}}, "structure": {"repeat_in_the_plane_A": [[7.4733, 0.0, 0.0], [3.7367, 9.4742, 0.0]], "lower_crystal": {"fills_the_heights_below_A": -0.338, "vectors_A": [[-3.7366, 3.1581, 0.0], [-3.7367, -3.1581, 0.0], [2.669, 0.6316, 0.6752]], "atoms_A": [["Al", 7.473, 3.158, 0.0]]}, "atoms_between_A": [["Al", 7.47, 3.154, -0.008], ["Al", 3.737, 0.0, 0.0], ["Al", 3.74, 6.32, 0.008], ["Al", 6.416, 6.957, 0.661], ["Al", 6.402, 0.626, 0.664], ["Al", 2.664, 3.786, 0.699], ["Al", 9.076, 7.578, 1.332], ["Al", 5.329, 4.413, 1.36], ["Al", 1.603, 1.269, 1.377], ["Al", 8.012, 5.038, 2.007], ["Al", 4.274, 8.231, 2.03], ["Al", 4.253, 1.88, 2.062], ["Al", 6.944, 2.515, 2.685], ["Al", 3.2, 5.683, 2.718], ["Al", 6.939, 8.872, 2.747], ["Al", 5.875, 6.331, 3.331], ["Al", 5.868, 0.0, 3.352], ["Al", 2.142, 3.158, 3.463], ["Al", 8.518, 6.93, 3.992], ["Al", 4.768, 3.73, 4.071], ["Al", 1.102, 0.679, 4.115], ["Al", 7.435, 4.377, 4.681], ["Al", 3.772, 7.625, 4.709], ["Al", 3.704, 1.307, 5.006], ["Al", 6.419, 1.839, 5.345], ["Al", 2.605, 5.157, 5.446], ["Al", 6.364, 8.258, 5.478], ["Al", 5.265, 5.625, 5.912], ["Al", 9.116, 8.717, 5.96], ["Al", 1.57, 2.793, 6.334], ["Al", 7.75, 6.289, 6.602], ["Al", 0.728, 0.223, 6.889], ["Al", 6.465, 3.691, 7.306], ["Al", 3.793, 7.095, 7.481], ["Al", 3.647, 4.217, 7.824], ["Al", 5.7, 1.055, 7.85], ["Al", 3.042, 1.48, 8.231], ["Al", 8.884, 7.764, 8.444], ["Al", 6.183, 8.269, 8.607], ["Al", 8.509, 4.9, 8.689], ["Al", 7.935, 2.184, 9.043], ["Al", 5.733, 5.625, 9.154], ["Al", 3.607, 8.979, 9.542], ["Al", 5.201, 2.896, 9.751], ["Al", 3.093, 6.177, 9.992], ["Al", 4.622, 0.158, 10.25], ["Al", 2.571, 3.43, 10.397], ["Al", 7.824, 6.821, 10.694], ["Al", 2.009, 0.717, 10.827], ["Al", 7.336, 4.101, 11.086], ["Al", 5.208, 7.481, 11.279], ["Al", 6.805, 1.384, 11.547], ["Al", 4.69, 4.755, 11.762], ["Al", 10.0, 8.11, 11.996], ["Al", 4.136, 2.019, 12.242], ["Al", 9.474, 5.363, 12.448], ["Al", 7.327, 8.742, 12.684], ["Al", 1.469, 2.634, 12.882], ["Al", 6.795, 5.999, 13.139], ["Al", 4.666, 9.374, 13.332], ["Al", 6.269, 3.27, 13.58], ["Al", 4.132, 6.64, 13.787], ["Al", 5.734, 0.53, 14.028], ["Al", 3.599, 3.902, 14.251], ["Al", 8.936, 7.265, 14.477], ["Al", 3.06, 1.16, 14.702], ["Al", 8.403, 4.527, 14.923], ["Al", 6.261, 7.898, 15.153], ["Al", 7.869, 1.793, 15.368]], "upper_crystal": {"fills_the_heights_above_A": 15.487, "vectors_A": [[-7.4733, 0.0, 0.0], [3.7366, -9.4742, 0.0], [-2.1352, 3.3686, 0.2251]], "atoms_A": [["Al", 5.73, 5.161, 15.6]]}}, "run_times": ["r²SCAN relaxation of the bulk, in our DFT code (1 atoms): 5 s on 16 vCPUs (AMD EPYC).", "search for the boundary's low forms, on the learned potentials NEP89, PET-MAD-XS and PET-MAD, 3 runs: 1,842 to 1,912 s each on 32 vCPUs (AMD EPYC).", "r²SCAN relaxation of a form of the boundary, in our DFT code, 5 runs (135 to 145 atoms): 301 to 420 s each on 16 vCPUs (Intel Xeon).", "r²SCAN single points of the grains' perfect crystals, in our DFT code, 2 runs (1 atoms): 25 to 147 s each on 16 vCPUs (Intel Xeon).", "r²SCAN single point of the bicrystal, in our DFT code (135 atoms): 41 s on one H100.", "PBEsol relaxation of the bulk, in our DFT code (1 atoms): 5 s on 16 vCPUs (AMD EPYC).", "PBEsol single point of the bicrystal, in our DFT code (135 atoms): 31 s on one H100.", "PBEsol single points of the grains' perfect crystals, in our DFT code (1 atoms): 315 s on 16 vCPUs (Intel Xeon).", "RPBE relaxation of the bulk, in our DFT code (1 atoms): 6 s on 16 vCPUs (AMD EPYC).", "RPBE single point of the bicrystal, in our DFT code (135 atoms): 39 s on one H100.", "RPBE single points of the grains' perfect crystals, in our DFT code (1 atoms): 269 s on 16 vCPUs (Intel Xeon).", "r²SCAN transmission in our DFT code (202 atoms): 280 s on 32 vCPUs (AMD EPYC).", "PBEsol transmission in our DFT code (202 atoms): 365 s on 32 vCPUs (Intel Xeon).", "LAK transmission in our DFT code (202 atoms): 1,377 s on 32 vCPUs (Intel Xeon)."]}